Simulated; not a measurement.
{"formula": "ErCrO4", "space_group": "I4_122", "property": "piezoelectric response", "method": {"name": "r²SCAN+U (U = 1 eV on Cr), from the Berry phases and stresses of strained cells, the Born charges and the vibrations at Γ, at 0 K, with those charges from Berry phases, and with the electronic permittivity in HSE06, in its magnetic order", "program": "our DFT code", "known_error": "In our tests of r²SCAN on three crystals like wurtzite, d₃₃ was 2 to 20% from the measured one, and a soft crystal's coefficients, or those whose electrons' and atoms' parts largely cancel, can be much further off; none of those tests used our PAW files with 4f in the core or was on a magnet."}, "notes": ["Perturbation theory here doesn't take r²SCAN with spin, so the electronic permittivity, on which k² and g rest in part, is HSE06's. In our tests HSE06's electronic permittivity was 5% below the measured one in MnO, and 7 to 25% below PBEsol+U's in four oxides.", "The coefficients are the independent ones of one domain, in Voigt's notation, with x along a and y in the plane of a and b. e is for a held strain, and d for a free crystal. Both change sign in the inverted crystal.", "The remaining notes are on the crystal's structure and ground state.", "Er is calculated as trivalent, with its 4f electrons held in the core, so their moment and levels are left out. Its PAW file is pslibrary's, regenerated with an added f projector that was set by agreement with VASP.", "r²SCAN+U can choose the wrong magnetic order, or give one to a crystal that really has none.", "With a U, an order of the d orbitals can distort a crystal far more than it really does."], "structure": {"cell": {"a": 7.046, "c": 6.193}, "sites": [["Er", "4a", 0, 0, 0], ["Cr", "4b", 0, 0, 0.5], ["O", "16g", 0.0048, 0.6841, 0.9256]], "relaxed_in": "r²SCAN+U (U = 1 eV on Cr)", "starting_structure": "a measured one from the Crystallography Open Database"}, "values": {"largest_longitudinal_e_C_per_m2": 0.0, "largest_longitudinal_d_pC_per_N": 0.0, "largest_shear_d_pC_per_N": 2.5, "size_of_hydrostatic_d_pC_per_N": 0.0, "largest_longitudinal_g_mV_m_per_N": 0.0, "largest_thickness_coupling_k2_percent": 0.0, "largest_shear_thickness_coupling_k2_percent": 0.1, "largest_clamped_film_e31f_C_per_m2": 0.15, "largest_harvesting_figure_GPa": 0.24, "e_C_per_m2": {"e14": -0.14}, "d_pC_per_N": {"d14": -2.5}, "elastic_constants_GPa": {"C11": 249, "C12": 70.6, "C13": 96.6, "C33": 335, "C44": 54.1, "C66": 19.7}}, "ground_state": {"method": "r²SCAN+U", "program": "our DFT code", "energy_above_hull_meV_per_atom": 0, "magnetic_order_without_4f_moments": "ferromagnetic"}, "notes_on_the_results": {"notes": ["Its symmetry allows a shear response alone, and no longitudinal one. Of e₁₄, 0.00 comes from the electrons with the atoms held, and −0.14 from the atoms' shifts, to which the vibration at 771 cm⁻¹ (74% O and 26% Cr, by kinetic energy) gives −0.36.", "A plate's most nearly longitudinal thickness vibration has a coupling k² of under 0.1%, however the plate is cut. A shear thickness vibration's k² is up to 0.1%, with the normal along (x, y, z) = (0.84, 0.00, 0.54). Its motion is along (x, y, z) = (0.00, 1.00, 0.00), with an e of 0.06 C/m² in size and a stiffness at zero field of 29.7 GPa. The static permittivity along that normal is 13.3.", "In a film that its substrate holds in the plane, the transverse coefficient e₃₁,f, which is the charge on its faces for a stretch in the plane, is up to 0.15 C/m² in size, with the film's normal along (x, y, z) = (0.31, 0.93, 0.21). With that normal, e₃₁,f is −0.15 C/m² for a stretch along (x, y, z) = (0.75, −0.10, −0.66), against +0.11 for one across that. Of the −0.15, 0.00 comes from the electrons with the atoms held, and −0.15 from the atoms' shifts, to which the vibration at 771 cm⁻¹ (74% O and 26% Cr, by kinetic energy) gives −0.40. The harvesting figure e₃₁,f²/ε is up to 0.24 GPa, with the normal along (x, y, z) = (0.30, 0.94, 0.16), where the film's relative permittivity is 10.2.", "The largest shear coefficient of any cut is 2.5 pC/N in size, with the field along any direction normal to c, and the shear in the plane normal to the field. The crystal isn't polar, so an equal pressure on all sides gives no polarisation.", "For comparison, the crystal was relaxed again and calculated wholly in PBEsol, with a U of 2.8 eV on Cr. Its volume there is 0.9% smaller. Its gap on the k-mesh is then 0.35 eV. That gives a largest longitudinal e of 0.00 C/m² and d of 0.0 pC/N. That relaxation, and any run in PBEsol with phonons or Berry phases, count in this record's times, but not in its values.", "The remaining notes are on the crystal's structure and ground state.", "The crystal's structure is within 0.1 Å of space group I4_1/amd.", "The crystal's relaxation began in space group I4_1/amd with 12 atoms in the primitive cell, and didn't keep that symmetry.", "In our tests on oxides of tetravalent or pentavalent Cr, so narrow a gap in r²SCAN with a U was typically a quarter of HSE06's. So it may be several times too narrow, though the only one that we could set against measurement was too wide."]}, "run_times": {"this_property": ["Our DFT code, r²SCAN+U finite-difference Γ-point phonons with their ground state (12 atoms, 256 k-points, spin-polarised): 6.7 min on 16 vCPUs (Intel Xeon).", "Our DFT code, r²SCAN+U single point with Berry-phase polarisation (12 atoms, 7×7×7 k-mesh, spin-polarised): 34 s on 4 vCPUs (Intel Xeon).", "Our DFT code, r²SCAN+U single point with Berry-phase polarisation, 15 runs (12 atoms, spin-polarised): from 15 s to 65 s (both of those: 7×7×7 k-mesh) on 16 vCPUs, summing to 9.6 min.", "Our DFT code, HSE06 single point (12 atoms, 45 k-points, spin-polarised): 4.5 min on 16 vCPUs (AMD EPYC).", "Our DFT code, HSE06 DFPT permittivity and Born charges with their ground state (12 atoms, 45 k-points, spin-polarised): 11 min on 32 vCPUs (Intel Xeon).", "Our DFT code, PBEsol+U single point, 5 runs (12 atoms, spin-polarised): from 7 s (32 k-points, light settings) to 20 s (256 k-points) on 4 vCPUs (AMD EPYC), summing to 59 s.", "Our DFT code, PBEsol+U search for the lowest filling of the orbitals, 2 runs (12 atoms, 3×3×3 k-mesh, spin-polarised, light settings): 7 to 49 s each on 4 vCPUs (AMD EPYC).", "Our DFT code, PBEsol+U relaxation (12 atoms, 5×5×5 k-mesh, spin-polarised, 8 steps): 1.7 min on 4 vCPUs (AMD EPYC).", "Our DFT code, PBEsol+U relaxation (12 atoms, 256 k-points, spin-polarised, 2 steps): 21 s on 16 vCPUs (AMD EPYC).", "Our DFT code, PBEsol+U single point with band energies (12 atoms, 256 k-points, bands at 97 k-points, spin-polarised): 45 s on 16 vCPUs (AMD EPYC).", "Our DFT code, PBEsol+U single point with band energies, 2 runs (12 atoms, 256 k-points, spin-polarised): 37 s (bands at 10 k-points) and 52 s (bands at 39 k-points) on 4 vCPUs (AMD EPYC).", "Our DFT code, PBEsol+U DFPT Γ-point phonons, permittivity and Born charges with their ground state (12 atoms, 256 k-points, 256-point k-mesh for the field's response in a reduced basis, 1,280-point k-mesh for the sum of the electric susceptibility, spin-polarised): 4.6 min on 16 vCPUs (AMD EPYC).", "Our DFT code, PBEsol+U single point with Berry-phase polarisation, 5 runs (12 atoms, 8×8×8 k-mesh, spin-polarised): 32 s to 1.7 min each on 16 vCPUs, summing to 5.2 min.", "Together these used 15 vCPU-hours."]}}